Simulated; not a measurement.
{"formula": "Sr2PtHfO6", "space_group": "Fm-3m", "property": "effective masses", "method": {"name": "r²SCAN without spin–orbit coupling or phonons, as the bare bands' conductivity masses, averaged over each edge's carriers at 300 K", "program": "The DFT code and BoltzTraP2 26.3.1", "known_error": "We have no test on the edges of a gap that may lie between d levels, whose masses depend strongly on the functional."}, "notes": ["The distance to the next band is the least at one k-point, among the states within 0.1 eV of the edge.", "Spin–orbit coupling on its heavy atoms can change the masses markedly.", "The remaining notes are on the crystal's structure and ground state.", "In our tests on compounds of Rh, Ir, Pd, Pt or Au with oxygen or a halogen, the gap in r²SCAN was typically 30 to 50% narrower than HSE06's, which may itself be too wide.", "With spin–orbit coupling a gap in r²SCAN is usually too narrow, so it needn't be nearer the real one than the gap without."], "values": {"electron_mass_mₑ": 0.51, "electron_density_of_states_mass_mₑ": 4.4, "effective_density_of_conduction_states_at_300_K_per_cm3": 2.3e+20, "conduction_bottom_at": "Γ", "distance_to_the_next_conduction_band_eV": 0.0, "hole_mass_mₑ": 1.9, "hole_density_of_states_mass_mₑ": 10, "effective_density_of_valence_states_at_300_K_per_cm3": 8.5e+20, "valence_top_at": "X", "distance_to_the_next_valence_band_eV": 0.0}, "structure": {"cell": {"a": 8.053}, "sites": [["Sr", "8c", 0.25, 0.25, 0.25], ["Pt", "4a", 0, 0, 0], ["Hf", "4b", 0.5, 0.5, 0.5], ["O", "24e", 0.2469, 0, 0]], "relaxed_in": "r²SCAN", "starting_structure": "a calculated one from the Alexandria database"}, "ground_state": {"method": "r²SCAN", "program": "dft", "energy_above_hull_meV_per_atom": 17, "magnetic_order": "none"}, "notes_on_the_results": {"notes": ["The conduction band comes within 0.02 eV of its bottom at X too.", "Two bands meet at the conduction bottom, to within 5 meV.", "Two bands meet at the valence top, to within 5 meV.", "The remaining notes are on the crystal's structure and ground state.", "The crystal lies 17 meV per atom above another structure of this formula, one built by analogy with a form of Sr₂FePtO₆, in space group P2_1/c."]}, "run_times": {"this_property": ["r²SCAN single point with band energies, 3 runs (10 atoms, 4×4×4 k-mesh): from 4 s (bands at 22 k-points) to 11 s (bands at 130 k-points) on 4 vCPUs (AMD EPYC), summing to 19 s.", "r²SCAN single point with band energies, 4 runs (10 atoms, 4×4×4 k-mesh): from 6 s (bands at 242 k-points) to 13 s (bands at 320 k-points) on 16 vCPUs (Intel Xeon), summing to 39 s.", "BoltzTraP2, band interpolation and Boltzmann transport (10 atoms, 4 bands, 599 irreducible k-points): 20 s on 4 vCPUs (AMD EPYC).", "Together these used 13 vCPU-minutes."]}}